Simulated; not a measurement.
{"material": "amorphous B₀.₇Dy₀.₃O₁.₅ on 4H-SiC", "family": "amorphous insulators on GaN and silicon carbide", "design": {"channel": "4H-SiC", "host": "B", "guest": "Dy", "share": 0.3, "nitrogen": 0}, "what": "one periodic stack of amorphous B₀.₇Dy₀.₃O₁.₅ and 4H-SiC(0001), with two interfaces", "formula": "Dy13B31C120H24O78Si120", "method": "Quenched from the melt with the learned potential PET-MAD, and partly relaxed in r²SCAN (our DFT code) with the channel's inner planes held. The barriers use this stack's line-up, HSE06 edges for the channel, and dielectric-dependent PBE0 edges for the vibrating glass. The channel is two mirrored halves, whose backs are capped with hydrogen and face each other across a gap.", "check_against_measurements": {"summary": "Barriers for holes were compared with 18 photoemission values from three groups, mostly of simple oxides on GaN. A change of insulator within one group's values was 0.63 eV off, against 1.03 eV for predicting no change, but among the metal oxides alone it was hardly better than predicting no change. Barriers for electrons failed the same check (1.6 eV off, no better than no change), and oxynitrides, the interface's own dipole and the other properties are unchecked.", "properties": {"barrier for holes": {"bar": "missed, with an error in a change of 0.63 eV, where 0.5 was allowed and predicting no change gives 1.03", "least_change_taken_as_resolved": "0.65 eV"}}, "failed": {"barrier for electrons": "an error in a change of 1.63 eV, against a bar of 0.50 and 1.60 for predicting no change"}}, "known_limit": "Against 12 measured cases on GaN and SiC, ten of this method's conduction edges were within about 0.8 eV, as often high as low. MgO's was about 3 eV too low, and that of an oxide of Al and Ti 1.5 eV too high. So a change in the barrier for electrons between insulators was no better than predicting none. Where our DFT code holds a lanthanide's 4f shell in the core, it uses pslibrary's PAW files with an added f projector. That projector was set by agreement with VASP, so a repeat in VASP isn't wholly independent.", "caveats": ["The learned potential treated Dy as Y. DFT has Dy with its 4f shell in the core, so the edges leave out any 4f levels.", "By our own rule, a cell is partly crystallised if its cations' strongest Bragg peak is over half a perfect crystal's. Glassy ones have 0.15 to 0.4 of it, and some lie between.", "The hybrid's gaps of these glasses can miss those of real films by about 2 eV either way. Silica's is 9.9 eV against a measured 8.9 (Afanas'ev and Stesmans, 2000), and MgO's barriers on GaN are 2.3 eV for holes and 0.1 for electrons, against a measured 1.2 and 2.8 (Supardan and colleagues, 2019)."], "quench_ps": 13.8, "partly_crystallised": false, "strongest_bragg_peak_of_the_cations": 0.15, "barriers_ev": {"electrons": 2.36, "holes": 2.58}, "r2scan_gap_at_one_k_point_ev": 2.462, "largest_force_left_ev_angstrom": 0.039, "structure_from_learned_potential": {"lattice_angstrom": [[9.228, 5.328, 0.0], [-9.228, 5.328, 0.0], [0.0, 0.0, 46.343]], "sites_fractional": [["Si", 0.0009, 0.4992, 0.595], ["Si", 0.1673, 0.8358, 0.5913], ["Si", 0.0006, 0.0047, 0.5893], ["Si", 0.1693, 0.3303, 0.5907], ["Si", 0.3352, 0.6687, 0.5937], ["Si", 0.3334, 0.1683, 0.5875], ["Si", 0.5044, 0.5059, 0.5906], ["Si", 0.6669, 0.8395, 0.5931], ["Si", 0.49, 0.9944, 0.5918], ["Si", 0.656, 0.3269, 0.5921], ["Si", 0.8262, 0.6646, 0.5917], ["Si", 0.8329, 0.1684, 0.5931], ["C", 0.1652, 0.6662, 0.5794], ["C", 0.3309, 0.9998, 0.5763], ["C", 0.1668, 0.1662, 0.5755], ["C", 0.334, 0.5006, 0.5789], ["C", 0.4994, 0.8344, 0.5782], ["C", 0.5001, 0.3373, 0.5764], ["C", 0.6667, 0.6722, 0.5773], ["C", 0.8326, 0.0024, 0.5778], ["C", 0.6617, 0.1635, 0.5794], ["C", 0.8301, 0.4961, 0.5804], ["C", 0.997, 0.832, 0.5792], ["C", 0.0017, 0.3348, 0.5792], ["Si", 0.1663, 0.666, 0.538], ["Si", 0.3331, 0.9993, 0.5363], ["Si", 0.1664, 0.1668, 0.5358], ["Si", 0.3334, 0.5005, 0.5375], ["Si", 0.5, 0.8336, 0.5375], ["Si", 0.5007, 0.3346, 0.5363], ["Si", 0.6666, 0.6682, 0.537], ["Si", 0.8325, 0.0003, 0.5372], ["Si", 0.6656, 0.1657, 0.5378], ["Si", 0.8329, 0.4988, 0.5381], ["Si", 0.9992, 0.8326, 0.5374], ["Si", 0.0003, 0.334, 0.5378], ["C", 0.1667, 0.5, 0.5235], ["C", 0.3333, 0.8333, 0.5235], ["C", 0.1667, 1.0, 0.5235], ["C", 0.3333, 0.3333, 0.5235], ["C", 0.5, 0.6667, 0.5235], ["C", 0.5, 0.1667, 0.5235], ["C", 0.6667, 0.5, 0.5235], ["C", 0.8333, 0.8333, 0.5235], ["C", 0.6667, 1.0, 0.5235], ["C", 0.8333, 0.3333, 0.5235], ["C", 0.0, 0.6667, 0.5235], ["C", 0.0, 0.1667, 0.5235], ["Si", 0.1667, 0.5, 0.4827], ["Si", 0.3333, 0.8333, 0.4827], ["Si", 0.1667, 1.0, 0.4827], ["Si", 0.3333, 0.3333, 0.4827], ["Si", 0.5, 0.6667, 0.4827], ["Si", 0.5, 0.1667, 0.4827], ["Si", 0.6667, 0.5, 0.4827], ["Si", 0.8333, 0.8333, 0.4827], ["Si", 0.6667, 1.0, 0.4827], ["Si", 0.8333, 0.3333, 0.4827], ["Si", 0.0, 0.6667, 0.4827], ["Si", 0.0, 0.1667, 0.4827], ["C", 0.1667, 0.6667, 0.4691], ["C", 0.3333, 0.0, 0.4691], ["C", 0.1667, 0.1667, 0.4691], ["C", 0.3333, 0.5, 0.4691], ["C", 0.5, 0.8333, 0.4691], ["C", 0.5, 0.3333, 0.4691], ["C", 0.6667, 0.6667, 0.4691], ["C", 0.8333, 0.0, 0.4691], ["C", 0.6667, 0.1667, 0.4691], ["C", 0.8333, 0.5, 0.4691], ["C", 0.0, 0.8333, 0.4691], ["C", 0.0, 0.3333, 0.4691], ["Si", 0.1667, 0.6667, 0.4283], ["Si", 0.3333, 0.0, 0.4283], ["Si", 0.1667, 0.1667, 0.4283], ["Si", 0.3333, 0.5, 0.4283], ["Si", 0.5, 0.8333, 0.4283], ["Si", 0.5, 0.3333, 0.4283], ["Si", 0.6667, 0.6667, 0.4283], ["Si", 0.8333, 0.0, 0.4283], ["Si", 0.6667, 0.1667, 0.4283], ["Si", 0.8333, 0.5, 0.4283], ["Si", 0.0, 0.8333, 0.4283], ["Si", 0.0, 0.3333, 0.4283], ["C", 1.0, 0.5, 0.4149], ["C", 0.1667, 0.8333, 0.4149], ["C", 0.0, 0.0, 0.4149], ["C", 0.1667, 0.3333, 0.4149], ["C", 0.3333, 0.6667, 0.4149], ["C", 0.3333, 0.1667, 0.4149], ["C", 0.5, 0.5, 0.4149], ["C", 0.6667, 0.8333, 0.4149], ["C", 0.5, 1.0, 0.4149], ["C", 0.6667, 0.3333, 0.4149], ["C", 0.8333, 0.6667, 0.4149], ["C", 0.8333, 0.1667, 0.4149], ["Si", 1.0, 0.5, 0.374], ["Si", 0.1667, 0.8333, 0.374], ["Si", 0.0, 0.0, 0.374], ["Si", 0.1667, 0.3333, 0.374], ["Si", 0.3333, 0.6667, 0.374], ["Si", 0.3333, 0.1667, 0.374], ["Si", 0.5, 0.5, 0.374], ["Si", 0.6667, 0.8333, 0.374], ["Si", 0.5, 1.0, 0.374], ["Si", 0.6667, 0.3333, 0.374], ["Si", 0.8333, 0.6667, 0.374], ["Si", 0.8333, 0.1667, 0.374], ["C", 0.1667, 0.6667, 0.3604], ["C", 0.3333, 0.0, 0.3604], ["C", 0.1667, 0.1667, 0.3604], ["C", 0.3333, 0.5, 0.3604], ["C", 0.5, 0.8333, 0.3604], ["C", 0.5, 0.3333, 0.3604], ["C", 0.6667, 0.6667, 0.3604], ["C", 0.8333, 0.0, 0.3604], ["C", 0.6667, 0.1667, 0.3604], ["C", 0.8333, 0.5, 0.3604], ["C", 0.0, 0.8333, 0.3604], ["C", 0.0, 0.3333, 0.3604], ["H", 0.1667, 0.6667, 0.3373], ["H", 0.3333, 0.0, 0.3373], ["H", 0.1667, 0.1667, 0.3373], ["H", 0.3333, 0.5, 0.3373], ["H", 0.5, 0.8333, 0.3373], ["H", 0.5, 0.3333, 0.3373], ["H", 0.6667, 0.6667, 0.3373], ["H", 0.8333, 0.0, 0.3373], ["H", 0.6667, 0.1667, 0.3373], ["H", 0.8333, 0.5, 0.3373], ["H", 0.0, 0.8333, 0.3373], ["H", 0.0, 0.3333, 0.3373], ["Si", 0.9973, 0.503, 0.0015], ["Si", 0.1645, 0.8376, 0.0033], ["Si", 0.0003, 0.9958, 0.0018], ["Si", 0.1593, 0.3276, 0.998], ["Si", 0.3298, 0.6727, 0.997], ["Si", 0.3372, 0.1708, 0.0016], ["Si", 0.4988, 0.4983, 0.9997], ["Si", 0.6671, 0.8374, 0.9978], ["Si", 0.5, 0.999, 0.998], ["Si", 0.663, 0.3329, 0.0013], ["Si", 0.8342, 0.663, 0.0006], ["Si", 0.8381, 0.1695, 0.0008], ["C", 0.1648, 0.6692, 0.0139], ["C", 0.3358, 0.0025, 0.0138], ["C", 0.1668, 0.1666, 0.0133], ["C", 0.3292, 0.5, 0.0101], ["C", 0.4992, 0.8334, 0.0126], ["C", 0.4999, 0.3353, 0.0159], ["C", 0.6669, 0.6677, 0.0115], ["C", 0.8353, 0.0013, 0.0134], ["C", 0.6676, 0.1661, 0.0122], ["C", 0.8297, 0.4972, 0.0147], ["C", 0.9958, 0.8301, 0.0155], ["C", 0.0012, 0.337, 0.0136], ["Si", 0.1669, 0.6671, 0.0545], ["Si", 0.3346, 0.0006, 0.0546], ["Si", 0.167, 0.1673, 0.0543], ["Si", 0.3323, 0.5001, 0.053], ["Si", 0.4997, 0.8332, 0.0534], ["Si", 0.5001, 0.334, 0.0553], ["Si", 0.6665, 0.667, 0.0535], ["Si", 0.8332, 0.9999, 0.0542], ["Si", 0.6666, 0.166, 0.0539], ["Si", 0.8323, 0.4994, 0.055], ["Si", 0.9988, 0.8324, 0.0554], ["Si", 0.0006, 0.334, 0.0544], ["C", 0.1667, 0.5, 0.0678], ["C", 0.3333, 0.8333, 0.0678], ["C", 0.1667, 1.0, 0.0678], ["C", 0.3333, 0.3333, 0.0678], ["C", 0.5, 0.6667, 0.0678], ["C", 0.5, 0.1667, 0.0678], ["C", 0.6667, 0.5, 0.0678], ["C", 0.8333, 0.8333, 0.0678], ["C", 0.6667, 1.0, 0.0678], ["C", 0.8333, 0.3333, 0.0678], ["C", 0.0, 0.6667, 0.0678], ["C", 0.0, 0.1667, 0.0678], ["Si", 0.1667, 0.5, 0.1087], ["Si", 0.3333, 0.8333, 0.1087], ["Si", 0.1667, 1.0, 0.1087], ["Si", 0.3333, 0.3333, 0.1087], ["Si", 0.5, 0.6667, 0.1087], ["Si", 0.5, 0.1667, 0.1087], ["Si", 0.6667, 0.5, 0.1087], ["Si", 0.8333, 0.8333, 0.1087], ["Si", 0.6667, 1.0, 0.1087], ["Si", 0.8333, 0.3333, 0.1087], ["Si", 0.0, 0.6667, 0.1087], ["Si", 0.0, 0.1667, 0.1087], ["C", 0.1667, 0.6667, 0.1223], ["C", 0.3333, 0.0, 0.1223], ["C", 0.1667, 0.1667, 0.1223], ["C", 0.3333, 0.5, 0.1223], ["C", 0.5, 0.8333, 0.1223], ["C", 0.5, 0.3333, 0.1223], ["C", 0.6667, 0.6667, 0.1223], ["C", 0.8333, 0.0, 0.1223], ["C", 0.6667, 0.1667, 0.1223], ["C", 0.8333, 0.5, 0.1223], ["C", 0.0, 0.8333, 0.1223], ["C", 0.0, 0.3333, 0.1223], ["Si", 0.1667, 0.6667, 0.163], ["Si", 0.3333, 0.0, 0.163], ["Si", 0.1667, 0.1667, 0.163], ["Si", 0.3333, 0.5, 0.163], ["Si", 0.5, 0.8333, 0.163], ["Si", 0.5, 0.3333, 0.163], ["Si", 0.6667, 0.6667, 0.163], ["Si", 0.8333, 0.0, 0.163], ["Si", 0.6667, 0.1667, 0.163], ["Si", 0.8333, 0.5, 0.163], ["Si", 0.0, 0.8333, 0.163], ["Si", 0.0, 0.3333, 0.163], ["C", 1.0, 0.5, 0.1765], ["C", 0.1667, 0.8333, 0.1765], ["C", 0.0, 0.0, 0.1765], ["C", 0.1667, 0.3333, 0.1765], ["C", 0.3333, 0.6667, 0.1765], ["C", 0.3333, 0.1667, 0.1765], ["C", 0.5, 0.5, 0.1765], ["C", 0.6667, 0.8333, 0.1765], ["C", 0.5, 1.0, 0.1765], ["C", 0.6667, 0.3333, 0.1765], ["C", 0.8333, 0.6667, 0.1765], ["C", 0.8333, 0.1667, 0.1765], ["Si", 1.0, 0.5, 0.2173], ["Si", 0.1667, 0.8333, 0.2173], ["Si", 0.0, 0.0, 0.2173], ["Si", 0.1667, 0.3333, 0.2173], ["Si", 0.3333, 0.6667, 0.2173], ["Si", 0.3333, 0.1667, 0.2173], ["Si", 0.5, 0.5, 0.2173], ["Si", 0.6667, 0.8333, 0.2173], ["Si", 0.5, 1.0, 0.2173], ["Si", 0.6667, 0.3333, 0.2173], ["Si", 0.8333, 0.6667, 0.2173], ["Si", 0.8333, 0.1667, 0.2173], ["C", 0.1667, 0.6667, 0.2309], ["C", 0.3333, 0.0, 0.2309], ["C", 0.1667, 0.1667, 0.2309], ["C", 0.3333, 0.5, 0.2309], ["C", 0.5, 0.8333, 0.2309], ["C", 0.5, 0.3333, 0.2309], ["C", 0.6667, 0.6667, 0.2309], ["C", 0.8333, 0.0, 0.2309], ["C", 0.6667, 0.1667, 0.2309], ["C", 0.8333, 0.5, 0.2309], ["C", 0.0, 0.8333, 0.2309], ["C", 0.0, 0.3333, 0.2309], ["H", 0.1667, 0.6667, 0.254], ["H", 0.3333, 0.0, 0.254], ["H", 0.1667, 0.1667, 0.254], ["H", 0.3333, 0.5, 0.254], ["H", 0.5, 0.8333, 0.254], ["H", 0.5, 0.3333, 0.254], ["H", 0.6667, 0.6667, 0.254], ["H", 0.8333, 0.0, 0.254], ["H", 0.6667, 0.1667, 0.254], ["H", 0.8333, 0.5, 0.254], ["H", 0.0, 0.8333, 0.254], ["H", 0.0, 0.3333, 0.254], ["B", 0.4858, 0.9868, 0.8851], ["Dy", 0.9904, 0.9741, 0.8897], ["O", 0.7745, 0.9967, 0.8119], ["O", 0.2187, 0.6843, 0.7202], ["B", 0.6199, 0.8071, 0.8776], ["B", 0.5843, 0.2697, 0.7342], ["O", 0.9799, 0.6311, 0.9239], ["O", 0.6859, 0.2999, 0.7937], ["O", 0.5116, 0.7153, 0.8637], ["B", 0.2115, 0.6249, 0.6926], ["O", 0.2174, 0.0726, 0.8649], ["B", 0.5001, 0.3313, 0.9631], ["O", 0.4631, 0.257, 0.8715], ["O", 0.8604, 0.6534, 0.9654], ["O", 0.9063, 0.4793, 0.8216], ["O", 0.1591, 0.567, 0.828], ["O", 0.185, 0.261, 0.7232], ["O", 0.3124, 0.6938, 0.9631], ["B", 0.4648, 0.2593, 0.6388], ["O", 0.3773, 0.022, 0.8917], ["B", 0.0285, 0.4718, 0.8175], ["O", 0.6293, 0.3861, 0.7163], ["O", 0.1558, 0.8609, 0.9678], ["O", 0.185, 0.0254, 0.723], ["O", 0.592, 0.648, 0.805], ["O", 0.6066, 0.3009, 0.6276], ["O", 0.8993, 0.777, 0.6886], ["O", 0.7353, 0.8919, 0.8918], ["O", 0.6084, 0.1645, 0.7246], ["B", 0.0956, 0.9352, 0.952], ["O", 0.181, 0.3018, 0.6256], ["O", 0.7971, 0.6544, 0.6269], ["O", 0.9998, 0.4977, 0.6302], ["O", 0.7923, 0.9225, 0.7625], ["O", 0.5664, 0.0278, 0.8618], ["B", 0.7647, 0.7514, 0.6846], ["O", 0.6317, 0.3341, 0.9659], ["O", 0.9587, 0.1301, 0.9238], ["O", 0.6503, 0.0284, 0.7733], ["O", 0.9701, 0.0336, 0.844], ["Dy", 0.7007, 0.0138, 0.9313], ["O", 0.8979, 0.7395, 0.8882], ["Dy", 0.6355, 0.2314, 0.6777], ["B", 0.5892, 0.4961, 0.7229], ["O", 0.6876, 0.607, 0.739], ["O", 0.1158, 0.1522, 0.6672], ["B", 0.8865, 0.6289, 0.9022], ["O", 0.4935, 0.9013, 0.9065], ["O", 0.677, 0.858, 0.9635], ["Dy", 0.0994, 0.8088, 0.7037], ["O", 0.436, 0.1668, 0.8063], ["Dy", 0.299, 0.3809, 0.6819], ["B", 0.7403, 0.9808, 0.7814], ["B", 0.7473, 0.3554, 0.904], ["O", 0.4506, 0.9753, 0.6273], ["O", 0.732, 0.5374, 0.8077], ["B", 0.5405, 0.2482, 0.786], ["O", 0.4118, 0.8366, 0.8098], ["O", 0.5322, 0.5179, 0.6263], ["O", 0.4548, 0.2795, 0.6667], ["O", 0.348, 0.7233, 0.7645], ["B", 0.3536, 0.7458, 0.7347], ["O", 0.4992, 0.4603, 0.9647], ["O", 0.8936, 0.1851, 0.701], ["B", 0.6651, 0.6042, 0.6403], ["O", 0.8346, 0.1715, 0.6275], ["O", 0.5045, 0.2603, 0.7587], ["Dy", 0.6902, 0.0062, 0.7247], ["Dy", 0.2025, 0.1055, 0.8171], ["O", 0.1282, 0.9505, 0.9243], ["O", 0.0561, 0.8976, 0.7949], ["O", 0.0231, 0.1405, 0.7984], ["O", 0.026, 0.7627, 0.7525], ["O", 0.2383, 0.3504, 0.8117], ["B", 0.0156, 0.4797, 0.6598], ["B", 0.9187, 0.0541, 0.8194], ["O", 0.726, 0.2347, 0.9114], ["Dy", 0.5885, 0.0701, 0.8174], ["B", 0.0989, 0.2939, 0.8035], ["B", 0.6159, 0.5483, 0.8173], ["O", 0.3705, 0.2005, 0.9662], ["O", 0.1203, 0.2892, 0.963], ["B", 0.3125, 0.9079, 0.642], ["O", 0.0101, 0.35, 0.8019], ["O", 0.1856, 0.8565, 0.6265], ["B", 0.182, 0.1422, 0.7229], ["O", 0.0151, 0.9824, 0.9666], ["O", 0.0694, 0.3789, 0.6701], ["Dy", 0.8122, 0.7293, 0.7727], ["O", 0.3147, 0.8938, 0.6706], ["O", 0.4982, 0.9999, 0.9627], ["O", 0.0933, 0.6108, 0.6772], ["O", 0.3488, 0.6765, 0.6278], ["B", 0.9385, 0.5975, 0.9522], ["O", 0.7213, 0.8498, 0.6914], ["O", 0.4735, 0.8242, 0.7199], ["B", 0.3511, 0.1184, 0.8758], ["B", 0.1122, 0.8438, 0.7747], ["Dy", 0.8475, 0.0336, 0.6598], ["B", 0.5539, 0.3507, 0.8507], ["B", 0.1183, 0.1656, 0.6389], ["O", 0.2551, 0.877, 0.7792], ["B", 0.7574, 0.4175, 0.8166], ["O", 0.5257, 0.4546, 0.8391], ["O", 0.6738, 0.8515, 0.6284], ["O", 0.3422, 0.1777, 0.6228], ["Dy", 0.3771, 0.6104, 0.8234], ["Dy", 0.4911, 0.8069, 0.6644], ["O", 0.4648, 0.4759, 0.7131], ["B", 0.9897, 0.2005, 0.9492], ["O", 0.8611, 0.1763, 0.965], ["O", 0.871, 0.3816, 0.677], ["O", 0.6574, 0.6319, 0.6685], ["O", 0.9849, 0.5151, 0.9662], ["B", 0.3363, 0.8126, 0.7846], ["O", 0.672, 0.3428, 0.8429], ["O", 0.3148, 0.5982, 0.684], ["O", 0.7681, 0.4824, 0.8976], ["B", 0.9423, 0.3055, 0.6856], ["O", 0.0188, 0.036, 0.6244], ["O", 0.643, 0.0336, 0.6759], ["Dy", 0.3094, 0.8544, 0.9346]]}, "structure_after_r2scan": {"lattice_angstrom": [[9.228, 5.328, 0.0], [-9.228, 5.328, 0.0], [0.0, 0.0, 46.343]], "sites_fractional": [["Si", 0.0017, 0.4982, 0.5946], ["Si", 0.1679, 0.8346, 0.5912], ["Si", 0.0008, 0.0032, 0.589], ["Si", 0.1692, 0.3289, 0.5907], ["Si", 0.3354, 0.6674, 0.5933], ["Si", 0.3338, 0.1669, 0.5874], ["Si", 0.5042, 0.5039, 0.5905], ["Si", 0.6675, 0.8375, 0.5927], ["Si", 0.4911, 0.9935, 0.5914], ["Si", 0.657, 0.3258, 0.5918], ["Si", 0.8266, 0.663, 0.5915], ["Si", 0.8328, 0.1671, 0.5928], ["C", 0.1655, 0.6653, 0.5793], ["C", 0.3313, 0.9989, 0.5762], ["C", 0.1672, 0.1652, 0.5754], ["C", 0.334, 0.4993, 0.5789], ["C", 0.5, 0.8333, 0.5781], ["C", 0.5005, 0.3361, 0.5764], ["C", 0.6667, 0.6704, 0.5772], ["C", 0.8329, 0.0012, 0.5777], ["C", 0.6623, 0.1627, 0.5791], ["C", 0.8309, 0.4953, 0.5804], ["C", 0.9974, 0.8309, 0.5793], ["C", 0.0019, 0.3337, 0.5791], ["Si", 0.1664, 0.6659, 0.538], ["Si", 0.3331, 0.9992, 0.5363], ["Si", 0.1666, 0.1666, 0.5358], ["Si", 0.3335, 0.5001, 0.5375], ["Si", 0.5002, 0.8334, 0.5375], ["Si", 0.5006, 0.3344, 0.5363], ["Si", 0.6665, 0.6678, 0.537], ["Si", 0.8325, 0.0, 0.5372], ["Si", 0.6657, 0.1655, 0.5377], ["Si", 0.8329, 0.4986, 0.5381], ["Si", 0.9992, 0.8323, 0.5374], ["Si", 0.0005, 0.3337, 0.5378], ["C", 0.1667, 0.5, 0.5235], ["C", 0.3333, 0.8333, 0.5235], ["C", 0.1667, 1.0, 0.5235], ["C", 0.3333, 0.3333, 0.5235], ["C", 0.5, 0.6667, 0.5235], ["C", 0.5, 0.1667, 0.5235], ["C", 0.6667, 0.5, 0.5235], ["C", 0.8333, 0.8333, 0.5235], ["C", 0.6667, 1.0, 0.5235], ["C", 0.8333, 0.3333, 0.5235], ["C", 0.0, 0.6667, 0.5235], ["C", 0.0, 0.1667, 0.5235], ["Si", 0.1667, 0.5, 0.4827], ["Si", 0.3333, 0.8333, 0.4827], ["Si", 0.1667, 1.0, 0.4827], ["Si", 0.3333, 0.3333, 0.4827], ["Si", 0.5, 0.6667, 0.4827], ["Si", 0.5, 0.1667, 0.4827], ["Si", 0.6667, 0.5, 0.4827], ["Si", 0.8333, 0.8333, 0.4827], ["Si", 0.6667, 1.0, 0.4827], ["Si", 0.8333, 0.3333, 0.4827], ["Si", 0.0, 0.6667, 0.4827], ["Si", 0.0, 0.1667, 0.4827], ["C", 0.1667, 0.6667, 0.4691], ["C", 0.3333, 0.0, 0.4691], ["C", 0.1667, 0.1667, 0.4691], ["C", 0.3333, 0.5, 0.4691], ["C", 0.5, 0.8333, 0.4691], ["C", 0.5, 0.3333, 0.4691], ["C", 0.6667, 0.6667, 0.4691], ["C", 0.8333, 0.0, 0.4691], ["C", 0.6667, 0.1667, 0.4691], ["C", 0.8333, 0.5, 0.4691], ["C", 0.0, 0.8333, 0.4691], ["C", 0.0, 0.3333, 0.4691], ["Si", 0.1667, 0.6667, 0.4283], ["Si", 0.3333, 0.0, 0.4283], ["Si", 0.1667, 0.1667, 0.4283], ["Si", 0.3333, 0.5, 0.4283], ["Si", 0.5, 0.8333, 0.4283], ["Si", 0.5, 0.3333, 0.4283], ["Si", 0.6667, 0.6667, 0.4283], ["Si", 0.8333, 0.0, 0.4283], ["Si", 0.6667, 0.1667, 0.4283], ["Si", 0.8333, 0.5, 0.4283], ["Si", 0.0, 0.8333, 0.4283], ["Si", 0.0, 0.3333, 0.4283], ["C", 1.0, 0.5, 0.4149], ["C", 0.1667, 0.8333, 0.4149], ["C", 0.0, 0.0, 0.4149], ["C", 0.1667, 0.3333, 0.4149], ["C", 0.3333, 0.6667, 0.4149], ["C", 0.3333, 0.1667, 0.4149], ["C", 0.5, 0.5, 0.4149], ["C", 0.6667, 0.8333, 0.4149], ["C", 0.5, 1.0, 0.4149], ["C", 0.6667, 0.3333, 0.4149], ["C", 0.8333, 0.6667, 0.4149], ["C", 0.8333, 0.1667, 0.4149], ["Si", 1.0, 0.5, 0.374], ["Si", 0.1667, 0.8333, 0.374], ["Si", 0.0, 0.0, 0.374], ["Si", 0.1667, 0.3333, 0.374], ["Si", 0.3333, 0.6667, 0.374], ["Si", 0.3333, 0.1667, 0.374], ["Si", 0.5, 0.5, 0.374], ["Si", 0.6667, 0.8333, 0.374], ["Si", 0.5, 1.0, 0.374], ["Si", 0.6667, 0.3333, 0.374], ["Si", 0.8333, 0.6667, 0.374], ["Si", 0.8333, 0.1667, 0.374], ["C", 0.1667, 0.6667, 0.3604], ["C", 0.3333, 0.0, 0.3604], ["C", 0.1667, 0.1667, 0.3604], ["C", 0.3333, 0.5, 0.3604], ["C", 0.5, 0.8333, 0.3604], ["C", 0.5, 0.3333, 0.3604], ["C", 0.6667, 0.6667, 0.3604], ["C", 0.8333, 0.0, 0.3604], ["C", 0.6667, 0.1667, 0.3604], ["C", 0.8333, 0.5, 0.3604], ["C", 0.0, 0.8333, 0.3604], ["C", 0.0, 0.3333, 0.3604], ["H", 0.1667, 0.6667, 0.3373], ["H", 0.3333, 0.0, 0.3373], ["H", 0.1667, 0.1667, 0.3373], ["H", 0.3333, 0.5, 0.3373], ["H", 0.5, 0.8333, 0.3373], ["H", 0.5, 0.3333, 0.3373], ["H", 0.6667, 0.6667, 0.3373], ["H", 0.8333, 0.0, 0.3373], ["H", 0.6667, 0.1667, 0.3373], ["H", 0.8333, 0.5, 0.3373], ["H", 0.0, 0.8333, 0.3373], ["H", 0.0, 0.3333, 0.3373], ["Si", 0.9981, 0.502, 0.0014], ["Si", 0.1651, 0.8367, 0.0032], ["Si", 0.0016, 0.9954, 0.0015], ["Si", 0.1604, 0.3275, 0.998], ["Si", 0.3307, 0.6727, 0.9969], ["Si", 0.3372, 0.1697, 0.0014], ["Si", 0.499, 0.4981, 0.9994], ["Si", 0.6681, 0.8362, 0.9976], ["Si", 0.5018, 0.999, 0.998], ["Si", 0.6642, 0.3329, 0.001], ["Si", 0.8351, 0.6626, 0.0004], ["Si", 0.8389, 0.1688, 0.0005], ["C", 0.1655, 0.6685, 0.0138], ["C", 0.3366, 0.0019, 0.0136], ["C", 0.1675, 0.1664, 0.0132], ["C", 0.33, 0.5, 0.0099], ["C", 0.5004, 0.8331, 0.0125], ["C", 0.5003, 0.3348, 0.0157], ["C", 0.6675, 0.667, 0.0113], ["C", 0.8361, 0.0005, 0.0132], ["C", 0.6688, 0.1664, 0.0121], ["C", 0.8305, 0.4967, 0.0146], ["C", 0.9967, 0.8299, 0.0154], ["C", 0.0017, 0.3362, 0.0135], ["Si", 0.1669, 0.667, 0.0544], ["Si", 0.3347, 0.0005, 0.0544], ["Si", 0.1671, 0.1671, 0.0542], ["Si", 0.3324, 0.5, 0.0529], ["Si", 0.4999, 0.8331, 0.0533], ["Si", 0.5001, 0.3338, 0.0552], ["Si", 0.6666, 0.6667, 0.0534], ["Si", 0.8335, 0.9997, 0.0541], ["Si", 0.6669, 0.1661, 0.0538], ["Si", 0.8323, 0.4992, 0.0549], ["Si", 0.9987, 0.8323, 0.0553], ["Si", 0.0006, 0.3339, 0.0543], ["C", 0.1667, 0.5, 0.0678], ["C", 0.3333, 0.8333, 0.0678], ["C", 0.1667, 1.0, 0.0678], ["C", 0.3333, 0.3333, 0.0678], ["C", 0.5, 0.6667, 0.0678], ["C", 0.5, 0.1667, 0.0678], ["C", 0.6667, 0.5, 0.0678], ["C", 0.8333, 0.8333, 0.0678], ["C", 0.6667, 1.0, 0.0678], ["C", 0.8333, 0.3333, 0.0678], ["C", 0.0, 0.6667, 0.0678], ["C", 0.0, 0.1667, 0.0678], ["Si", 0.1667, 0.5, 0.1087], ["Si", 0.3333, 0.8333, 0.1087], ["Si", 0.1667, 1.0, 0.1087], ["Si", 0.3333, 0.3333, 0.1087], ["Si", 0.5, 0.6667, 0.1087], ["Si", 0.5, 0.1667, 0.1087], ["Si", 0.6667, 0.5, 0.1087], ["Si", 0.8333, 0.8333, 0.1087], ["Si", 0.6667, 1.0, 0.1087], ["Si", 0.8333, 0.3333, 0.1087], ["Si", 0.0, 0.6667, 0.1087], ["Si", 0.0, 0.1667, 0.1087], ["C", 0.1667, 0.6667, 0.1223], ["C", 0.3333, 0.0, 0.1223], ["C", 0.1667, 0.1667, 0.1223], ["C", 0.3333, 0.5, 0.1223], ["C", 0.5, 0.8333, 0.1223], ["C", 0.5, 0.3333, 0.1223], ["C", 0.6667, 0.6667, 0.1223], ["C", 0.8333, 0.0, 0.1223], ["C", 0.6667, 0.1667, 0.1223], ["C", 0.8333, 0.5, 0.1223], ["C", 0.0, 0.8333, 0.1223], ["C", 0.0, 0.3333, 0.1223], ["Si", 0.1667, 0.6667, 0.163], ["Si", 0.3333, 0.0, 0.163], ["Si", 0.1667, 0.1667, 0.163], ["Si", 0.3333, 0.5, 0.163], ["Si", 0.5, 0.8333, 0.163], ["Si", 0.5, 0.3333, 0.163], ["Si", 0.6667, 0.6667, 0.163], ["Si", 0.8333, 0.0, 0.163], ["Si", 0.6667, 0.1667, 0.163], ["Si", 0.8333, 0.5, 0.163], ["Si", 0.0, 0.8333, 0.163], ["Si", 0.0, 0.3333, 0.163], ["C", 1.0, 0.5, 0.1765], ["C", 0.1667, 0.8333, 0.1765], ["C", 0.0, 0.0, 0.1765], ["C", 0.1667, 0.3333, 0.1765], ["C", 0.3333, 0.6667, 0.1765], ["C", 0.3333, 0.1667, 0.1765], ["C", 0.5, 0.5, 0.1765], ["C", 0.6667, 0.8333, 0.1765], ["C", 0.5, 1.0, 0.1765], ["C", 0.6667, 0.3333, 0.1765], ["C", 0.8333, 0.6667, 0.1765], ["C", 0.8333, 0.1667, 0.1765], ["Si", 1.0, 0.5, 0.2173], ["Si", 0.1667, 0.8333, 0.2173], ["Si", 0.0, 0.0, 0.2173], ["Si", 0.1667, 0.3333, 0.2173], ["Si", 0.3333, 0.6667, 0.2173], ["Si", 0.3333, 0.1667, 0.2173], ["Si", 0.5, 0.5, 0.2173], ["Si", 0.6667, 0.8333, 0.2173], ["Si", 0.5, 1.0, 0.2173], ["Si", 0.6667, 0.3333, 0.2173], ["Si", 0.8333, 0.6667, 0.2173], ["Si", 0.8333, 0.1667, 0.2173], ["C", 0.1667, 0.6667, 0.2309], ["C", 0.3333, 0.0, 0.2309], ["C", 0.1667, 0.1667, 0.2309], ["C", 0.3333, 0.5, 0.2309], ["C", 0.5, 0.8333, 0.2309], ["C", 0.5, 0.3333, 0.2309], ["C", 0.6667, 0.6667, 0.2309], ["C", 0.8333, 0.0, 0.2309], ["C", 0.6667, 0.1667, 0.2309], ["C", 0.8333, 0.5, 0.2309], ["C", 0.0, 0.8333, 0.2309], ["C", 0.0, 0.3333, 0.2309], ["H", 0.1667, 0.6667, 0.254], ["H", 0.3333, 0.0, 0.254], ["H", 0.1667, 0.1667, 0.254], ["H", 0.3333, 0.5, 0.254], ["H", 0.5, 0.8333, 0.254], ["H", 0.5, 0.3333, 0.254], ["H", 0.6667, 0.6667, 0.254], ["H", 0.8333, 0.0, 0.254], ["H", 0.6667, 0.1667, 0.254], ["H", 0.8333, 0.5, 0.254], ["H", 0.0, 0.8333, 0.254], ["H", 0.0, 0.3333, 0.254], ["B", 0.4945, 0.9895, 0.8851], ["Dy", 0.9985, 0.9739, 0.8899], ["O", 0.7859, 0.9866, 0.8107], ["O", 0.2232, 0.6746, 0.7201], ["B", 0.6326, 0.8096, 0.8758], ["B", 0.5914, 0.2633, 0.7336], ["O", 0.9854, 0.6336, 0.9242], ["O", 0.6983, 0.2952, 0.7936], ["O", 0.5305, 0.7216, 0.8601], ["B", 0.2146, 0.616, 0.6925], ["O", 0.2293, 0.0754, 0.8649], ["B", 0.5001, 0.3306, 0.963], ["O", 0.4748, 0.2625, 0.8702], ["O", 0.8629, 0.6534, 0.9652], ["O", 0.9204, 0.4851, 0.8194], ["O", 0.1728, 0.5671, 0.8248], ["O", 0.1884, 0.2513, 0.7222], ["O", 0.3153, 0.6952, 0.9629], ["B", 0.4671, 0.2561, 0.6386], ["O", 0.3914, 0.0312, 0.8923], ["B", 0.0376, 0.4678, 0.8174], ["O", 0.6342, 0.3778, 0.7152], ["O", 0.158, 0.8594, 0.9676], ["O", 0.2047, 0.0244, 0.7208], ["O", 0.6007, 0.6433, 0.8014], ["O", 0.6082, 0.2988, 0.6274], ["O", 0.9056, 0.7715, 0.6875], ["O", 0.7437, 0.8933, 0.8912], ["O", 0.6124, 0.156, 0.724], ["B", 0.1003, 0.9356, 0.952], ["O", 0.182, 0.2991, 0.6256], ["O", 0.797, 0.6512, 0.6267], ["O", 0.003, 0.4964, 0.6298], ["O", 0.803, 0.9167, 0.761], ["O", 0.573, 0.0287, 0.8615], ["B", 0.7706, 0.7475, 0.6843], ["O", 0.6323, 0.3347, 0.9657], ["O", 0.9626, 0.1292, 0.9237], ["O", 0.6629, 0.0237, 0.7726], ["O", 0.9786, 0.0226, 0.8435], ["Dy", 0.7047, 0.0095, 0.9313], ["O", 0.9037, 0.7392, 0.888], ["Dy", 0.6377, 0.2237, 0.6769], ["B", 0.5944, 0.4881, 0.7218], ["O", 0.6985, 0.6036, 0.7362], ["O", 0.1194, 0.1481, 0.6669], ["B", 0.8917, 0.6296, 0.9027], ["O", 0.4979, 0.8985, 0.906], ["O", 0.6786, 0.8542, 0.9632], ["Dy", 0.1079, 0.8054, 0.7017], ["O", 0.4487, 0.1614, 0.8059], ["Dy", 0.3038, 0.374, 0.6811], ["B", 0.7519, 0.9741, 0.7803], ["B", 0.7527, 0.3548, 0.9048], ["O", 0.4532, 0.9735, 0.6271], ["O", 0.7413, 0.534, 0.8048], ["B", 0.5531, 0.2441, 0.7857], ["O", 0.4227, 0.837, 0.8083], ["O", 0.532, 0.5154, 0.6264], ["O", 0.4574, 0.2741, 0.6668], ["O", 0.3551, 0.7108, 0.7644], ["B", 0.3586, 0.734, 0.7344], ["O", 0.4976, 0.4586, 0.9645], ["O", 0.8935, 0.18, 0.6998], ["B", 0.6659, 0.6012, 0.6402], ["O", 0.8327, 0.1683, 0.6273], ["O", 0.5177, 0.2586, 0.7586], ["Dy", 0.6953, 0.9993, 0.7236], ["Dy", 0.2164, 0.1018, 0.817], ["O", 0.1366, 0.9532, 0.9243], ["O", 0.0754, 0.8989, 0.7932], ["O", 0.0363, 0.134, 0.7985], ["O", 0.0379, 0.7647, 0.7503], ["O", 0.2482, 0.3473, 0.8113], ["B", 0.0176, 0.4751, 0.6591], ["B", 0.929, 0.0438, 0.8188], ["O", 0.7304, 0.2328, 0.9113], ["Dy", 0.6009, 0.0648, 0.8166], ["B", 0.1061, 0.2855, 0.8052], ["B", 0.6262, 0.5465, 0.8145], ["O", 0.3713, 0.1989, 0.9659], ["O", 0.1221, 0.2901, 0.9629], ["B", 0.3157, 0.9032, 0.6416], ["O", 0.0089, 0.3318, 0.8069], ["O", 0.1882, 0.8546, 0.6265], ["B", 0.1928, 0.1361, 0.7218], ["O", 0.0186, 0.9822, 0.9662], ["O", 0.0706, 0.3731, 0.6692], ["Dy", 0.8235, 0.7241, 0.77], ["O", 0.3183, 0.8855, 0.6703], ["O", 0.503, 0.0005, 0.9626], ["O", 0.0974, 0.6044, 0.6772], ["O", 0.3495, 0.6757, 0.6275], ["B", 0.942, 0.598, 0.9525], ["O", 0.7303, 0.8483, 0.6911], ["O", 0.4784, 0.8133, 0.7197], ["B", 0.3642, 0.1243, 0.8756], ["B", 0.1273, 0.8442, 0.7725], ["Dy", 0.8494, 0.0296, 0.6587], ["B", 0.5678, 0.3555, 0.8495], ["B", 0.1203, 0.1627, 0.6385], ["O", 0.2707, 0.8751, 0.7754], ["B", 0.77, 0.4182, 0.8154], ["O", 0.5378, 0.4566, 0.8368], ["O", 0.6753, 0.8477, 0.6281], ["O", 0.3438, 0.1773, 0.6228], ["Dy", 0.3906, 0.6101, 0.8207], ["Dy", 0.495, 0.7985, 0.6637], ["O", 0.4665, 0.4639, 0.7134], ["B", 0.9923, 0.1997, 0.9492], ["O", 0.8624, 0.174, 0.9647], ["O", 0.8724, 0.3769, 0.6759], ["O", 0.6593, 0.629, 0.6685], ["O", 0.9859, 0.5129, 0.966], ["B", 0.3467, 0.8083, 0.783], ["O", 0.6879, 0.3506, 0.8422], ["O", 0.3173, 0.589, 0.6835], ["O", 0.7743, 0.4821, 0.8982], ["B", 0.9439, 0.3009, 0.6846], ["O", 0.019, 0.034, 0.6242], ["O", 0.6432, 0.0249, 0.6756], ["Dy", 0.317, 0.8586, 0.935]]}, "definitions": "The barrier for holes is the channel's valence edge less the insulator's, and that for electrons is the insulator's conduction edge less the channel's. By our own rule, the glass's valence edge passes over one filled level for every 20 anions, which in oxides usually puts it 0.2 to 0.7 eV under the highest, and with nitrogen can put it further. Its conduction edge passes over up to as many empty levels that are spread over fewer than ten atoms.", "run_times": ["r²SCAN and HSE06 on the channel's crystal in our DFT code (8 atoms): 8 s on 16 vCPUs (Intel Xeon).", "melt, quench and vibrations of the glass with PET-MAD, 6 runs (125 atoms): 1,876 to 4,051 s each on 4 vCPUs (AMD EPYC, Intel Xeon).", "r²SCAN relaxation of the glass in our DFT code, 6 runs (125 atoms): 214 to 1,326 s each on 16 vCPUs (AMD EPYC, Intel Xeon).", "levels of the glass in our DFT code, once with HSE06 and twice with dielectric-dependent PBE0, 6 runs (125 atoms): 291 to 507 s each on 16 vCPUs (AMD EPYC, Intel Xeon).", "melt and quench of the insulator on the channel with PET-MAD, 10 runs (290 atoms): 1,054 to 2,074 s each on 16 vCPUs (AMD EPYC, Intel Xeon).", "r²SCAN relaxation of the stack in our DFT code, 10 runs (386 atoms): 244 to 635 s each on 16 vCPUs (AMD EPYC, Intel Xeon)."]}